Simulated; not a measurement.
{"formula": "CaPdGe3", "space_group": "P2/m", "property": "relaxed structure and formation energy", "method": {"name": "r²SCAN", "program": "dft", "known_error": "On alloys and other crystals with few anions or none in our tests, it missed measured formation enthalpies by 0.05 eV per atom and volumes by 1.5% on average. Its competing phases and elements may have used any of our builds. Put on one zero, their energies agreed within 0.13 meV per atom in nine of ten, but about one magnetic run in fifty ended in another state."}, "notes": ["A learned potential took the relaxation's first steps, and DFT finished it. No distortion of lower symmetry was looked for, except any that an order of spins or orbitals brings, so the crystal may be unstable against one.", "The hull is built from a list of measured and predicted phases of these elements, in the same method. Most of those were relaxed by a learned potential and then loosely by DFT, which in a few left the potential's cell as it was.", "In our tests the cohesive energies of 22 transition metals missed by 0.4 eV per atom on average, and a compound carries its elements' errors in proportion.", "The states at the Fermi level are averaged over about 0.1 eV.", "A label such as Ge1 counts that element's sites, in the structure's order.", "The formation energy is relative to fcc Ca, fcc Pd (ferromagnetic in r²SCAN, unlike the real metal; the moments lower that metal by about 10 meV per Pd atom) and diamond Ge."], "values": {"formation_energy_eV_per_atom": -0.488, "energy_above_hull_meV_per_atom": 54, "cohesive_energy_eV_per_atom": 4.05, "band_gap_eV": 0.0, "states_at_fermi_level_per_eV_per_atom": 0.27, "unenhanced_sommerfeld_coefficient_mJ_per_K2_per_mol_of_atoms": 0.65, "density_g_per_cm3": 6.01, "volume_Å3_per_atom": 20.15, "magnetic_order": "none", "dimensions_of_bonding": 3, "is_polar": false, "nearest_neighbours_Å": {"Pd–Ge": 2.44, "Ge–Ge": 2.45, "Ca–Pd": 3.17}, "neighbours": {"Ca": "4 Pd (2 at 3.17 and 2 at 3.29 Å) and 10 Ge at 3.19 to 3.50 Å", "Pd": "5 Ge at 2.44 to 2.53 Å and 4 Ca (2 at 3.17 and 2 at 3.29 Å)", "Ge1": "3 Ge (1 at 2.47 and 2 at 2.77 Å), 2 Pd at 2.53 Å and 2 Ca at 3.19 and 3.50 Å [2 more Ge at 3.19 Å]", "Ge2": "2 Pd at 2.44 and 2.51 Å, 3 Ge (1 at 2.45 and 2 at 2.77 Å) and 2 Ca at 3.34 Å [2 more Ge at 3.19 Å]", "Ge3": "1 Pd at 2.45 Å, 2 Ge at 2.51 and 2.52 Å and 6 Ca (2 at 3.20, 2 at 3.21 and 2 at 3.35 Å)"}, "lowest_mixture_of_other_formulas": [{"formula": "Ca2PdGe3", "space_group": "P6/mmm", "share_of_atoms": 0.4, "formation_energy_eV_per_atom": -0.746}, {"formula": "CaPd2Ge2", "space_group": "I4/mmm", "share_of_atoms": 0.333, "formation_energy_eV_per_atom": -0.729, "structure_is_from": "the Materials Project"}, {"formula": "Ge", "share_of_atoms": 0.267}], "energy_above_that_mixture_meV_per_atom": 54}, "structure": {"cell": {"a": 4.176, "b": 4.229, "c": 11.592, "beta": 100.18}, "sites": [["Ca", "2m", 0.1697, 0, 0.334], ["Pd", "2n", 0.4059, 0.5, 0.7763], ["Ge", "2m", 0.3829, 0, 0.8943], ["Ge", "2n", 0.0464, 0.5, 0.1072], ["Ge", "2n", 0.2808, 0.5, 0.5615]], "relaxed_in": "r²SCAN", "before_relaxation": {"source": "a calculated one from the Alexandria database", "space_group": "P2/m", "cell": {"a": 4.263, "b": 4.216, "c": 11.689, "beta": 100.43}, "sites": [["Ca", "2m", 0.1724, 0, 0.3359], ["Pd", "2n", 0.4022, 0.5, 0.775], ["Ge", "2m", 0.369, 0, 0.8952], ["Ge", "2n", 0.0516, 0.5, 0.1082], ["Ge", "2n", 0.2802, 0.5, 0.56]]}}, "notes_on_the_results": {"notes": ["Another structure of this formula, one built by analogy with a form of SrPdGe₃, in space group I4mm, lies 10 meV per atom below the crystal. That structure has a formation energy of −0.498 eV per atom and 19.8 Å³ per atom, and is listed with 5 atoms in its primitive cell. On its own mesh of k-points, that structure's gap is zero in r²SCAN.", "No moments survive from a start with parallel spins."]}, "run_times": {"relaxation_and_ground_state": ["The learned potential PET-MAD, first guess at the structure, which DFT may not use (10 atoms): 18 s on 4 vCPUs (AMD EPYC).", "r²SCAN single point, 2 runs (10 atoms): 17 s (168 k-points, light settings) and 22 s (50 k-points, spin-polarised) on 4 vCPUs (Intel Xeon).", "r²SCAN single point, 2 runs (10 atoms): 16 s (168 k-points, spin-polarised, light settings) and 34 s (480 k-points) on 16 vCPUs (Intel Xeon).", "r²SCAN relaxation (10 atoms, 210 k-points, 6 steps): 30 s on 16 vCPUs (Intel Xeon).", "r²SCAN single point with band energies (10 atoms, 240 k-points, bands at 323 k-points): 13 s on 16 vCPUs (AMD EPYC).", "Together these used 29 vCPU-minutes."]}}